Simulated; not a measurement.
{"formula": "Cu2BrCl3", "space_group": "C2/m", "property": "effective masses", "method": {"name": "r²SCAN+rVV10 without spin–orbit coupling or phonons, as the bare bands' conductivity masses, averaged over each edge's carriers at 300 K", "program": "The DFT code and BoltzTraP2 26.3.1", "known_error": "We have no test on magnets, whose masses depend strongly on the functional."}, "notes": ["A carrier's mass is the harmonic mean over directions.", "The distance to the next band is the least at one k-point, among the states within 0.1 eV of the edge.", "The moments are held in their order, which a real crystal may have lost at 300 K. Another order, even of nearly the same energy, can halve or double a heavy mass.", "Values are capped at 50 mₑ. A heavier mass is only rough, and the interpolation's noise can make it far too light.", "Coordinates of k are in the reciprocal axes of the conventional cell.", "The remaining notes are on the crystal's structure and ground state.", "Without a U, the gap in r²SCAN+rVV10 of a compound with moments on an open d shell can be several times too narrow.", "r²SCAN+rVV10 can choose the wrong magnetic order, or give one to a crystal that really has none."], "caution": "Some of these results are doubtful; see the notes after them.", "values": {"electron_mass_mₑ": 2.6, "electron_masses_by_direction_mₑ": {"along b": 0.89, "at 7° from c": 33, "at 7° from the normal to the bc plane": "over 50"}, "electron_density_of_states_mass_mₑ": 9.2, "effective_density_of_conduction_states_at_300_K_per_cm3": 7e+20, "conduction_bottom_at": "near k = (0, 0.24, 0)", "distance_to_the_next_conduction_band_of_its_spin_eV": 0.11, "hole_mass_mₑ": 1.0, "hole_masses_by_direction_mₑ": {"along b": 0.34, "along c": "over 50", "normal to the bc plane": "over 50"}, "hole_density_of_states_mass_mₑ": 5.3, "effective_density_of_valence_states_at_300_K_per_cm3": 3.1e+20, "valence_top_at": "zone-boundary point k = (1, 0, 0)", "distance_to_the_next_valence_band_of_its_spin_eV": 0.5}, "structure": {"cell": {"a": 18.152, "b": 3.353, "c": 11.587, "beta": 131.28}, "sites": [["Cu", "4i", 0.1273, 0, 0.3719], ["Cu", "4i", 0.3732, 0, 0.1192], ["Br", "4i", 0.4307, 0, 0.5558], ["Cl", "4i", 0.0712, 0, 0.9406], ["Cl", "4i", 0.1818, 0, 0.8185], ["Cl", "4i", 0.3197, 0, 0.6903]], "relaxed_in": "r²SCAN+rVV10", "starting_structure": "a calculated one from the Alexandria database"}, "ground_state": {"method": "r²SCAN+rVV10", "program": "dft", "energy_above_hull_meV_per_atom": 8, "magnetic_order": "antiferromagnetic"}, "notes_on_the_results": {"notes": ["Electrons, whose edge lies at a point near k = (0, 0.24, 0): 0.89 mₑ along b, 33.1 at 7° from c and 280 at 7° from the normal to the bc plane, with a harmonic mean of 2.59. Their density-of-states mass, with all bands and valleys, is 9.21 mₑ. At the edge's own wavevector, the next band of its spin lies 0.18 eV higher. Among the states within 0.1 eV of the edge, that vertical distance falls to about 0.11 eV.", "Holes, whose edge lies at the zone-boundary point k = (1, 0, 0): 0.34 mₑ along b, 440 along c and 13000 normal to the bc plane, with a harmonic mean of 1.02. Their density-of-states mass, with all bands and valleys, is 5.30 mₑ. At the edge's own wavevector, the next band of its spin lies 0.55 eV lower. Among the states within 0.1 eV of the edge, that vertical distance falls to about 0.50 eV.", "HSE06 puts the valence top at Γ, so the holes' masses may differ from these.", "The gap of these bands, 0.37 eV, is well under HSE06's, 1.85, but HSE06 can overstate the gaps of such compounds, so either may be the nearer."]}, "run_times": {"this_property": ["r²SCAN+rVV10 single point with band energies, 6 runs (12 atoms, 180 k-points, spin-polarised): from 27 s (bands at 1 k-point) to 2.3 min (bands at 283 k-points) on 16 vCPUs (Intel Xeon), summing to 7.4 min.", "BoltzTraP2, band interpolation and Boltzmann transport (12 atoms, 6 bands, 554 irreducible k-points): 5 s on 4 vCPUs (Intel Xeon).", "Together these used 2.0 vCPU-hours."]}}